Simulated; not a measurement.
{"formula": "La2Rh", "space_group": "R-3m", "property": "magnetic ground state among collinear orders", "method": {"name": "r²SCAN", "program": "dft", "known_error": "On metals with no moment on V to Ni or in an f shell in our tests, it told rightly whether a magnet has a net moment or is an antiferromagnet in 4 of 7, gave moments to 7 of 18 that have no magnetic order, and made weak magnets' moments several times too large. Its competing phases and elements may have used any of our builds. Put on one zero, their energies agreed within 0.13 meV per atom in nine of ten, but about one magnetic run in fifty ended in another state."}, "notes": ["The moments are spins alone, and a site's is that within a sphere whose radius is about 0.4 of its atom's shortest bond."], "caution": "Some of these results are doubtful; see the notes after them.", "structure": {"cell": {"a": 4.259, "c": 18.447}, "sites": [["La", "6c", 0, 0, 0.2525], ["Rh", "3a", 0, 0, 0]], "relaxed_in": "r²SCAN", "starting_structure": "a calculated one from the Alexandria database"}, "values": {"magnetic_order": "ferromagnetic", "kind_of_order_is_decided_in_this_method": false, "net_moment_μB_per_formula_unit": 0.41, "magnetisation_T": 0.05, "site_moments_μB": {"La": 0.04}, "spin_polarisation_at_fermi_level_percent": -2, "list_of_orders": [{"order": "parallel spins", "energy_meV_per_magnetic_atom": 0}, {"order": "no moments", "energy_meV_per_magnetic_atom": 6.0}]}, "ground_state": {"method": "r²SCAN", "program": "dft", "energy_above_hull_meV_per_atom": 16}, "notes_on_the_results": {"notes": ["By their coarse meshes of k-points, the list's energies can be several meV off.", "The polarisation is averaged over about 0.1 eV, and is negative since it favours the minority spin.", "The magnetic order is undecided, since the lowest states are too close to rank with confidence. One of them has no moments, and the values are for another. DFT often gives a metal weak moments that the real one lacks, so this one's may not be real.", "This is the lowest state found from seven collinear starts. The list's distances and energies, per La, are from rougher runs with fewer k-points, on the structure relaxed from parallel spins. With the two compared states relaxed and with the full k-points, the best other state lies 3.8 meV per La higher. Most of the moment lies outside the spheres of the atoms that count as magnetic, so these energies aren't couplings between those atoms' spins."]}}